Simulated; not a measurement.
{"formula": "V4O7", "space_group": "P-1", "property": "magnetic ground state among collinear orders", "method": {"name": "r²SCAN+U (U = 1 eV on V)", "program": "dft", "known_error": "On oxides and halides with a U in our tests, it told rightly whether a magnet has a net moment or is an antiferromagnet in 158 of 184, missed measured ordered moments by 0.3 μB on average, and gave an order to 10 of 11 that really have none."}, "notes": ["The moments are spins alone, and a site's is that within a sphere whose radius is about 0.4 of its atom's shortest bond.", "A label such as V1 counts that element's sites, in the structure's order.", "In our tests on oxides, the gap in r²SCAN with a U missed measured ones by 0.5 eV on average, and was about as often too wide as too narrow."], "caution": "Some of these results are doubtful; see the notes after them.", "structure": {"cell": {"a": 5.553, "b": 6.854, "c": 6.966, "alpha": 63.31, "beta": 71.54, "gamma": 76.48}, "sites": [["V", "2i", 0.193, 0.0972, 0.2565], ["V", "2i", 0.1868, 0.102, 0.7542], ["V", "2i", 0.2754, 0.6319, 0.5925], ["V", "2i", 0.2776, 0.6259, 0.0893], ["O", "2i", 0.03, 0.1689, 0.0155], ["O", "2i", 0.0852, 0.4001, 0.2513], ["O", "2i", 0.1656, 0.7726, 0.302], ["O", "2i", 0.2008, 0.944, 0.5727], ["O", "2i", 0.3576, 0.3294, 0.5929], ["O", "2i", 0.4041, 0.525, 0.8496], ["O", "2i", 0.4528, 0.8902, 0.8708]], "relaxed_in": "r²SCAN+U (U = 1 eV on V)", "starting_structure": "a measured one from the Crystallography Open Database"}, "values": {"magnetic_order": "ferromagnetic", "kind_of_order_is_decided_in_this_method": true, "net_moment_μB_per_formula_unit": 6.0, "magnetisation_T": 0.63, "site_moments_μB": {"V1": 1.43, "V2": 0.89, "V3": 1.43, "V4": 0.96, "O1": -0.03, "O2": -0.09, "O5": -0.08, "O6": -0.04, "O7": -0.05}, "list_of_orders": [{"order": "parallel spins", "energy_meV_per_magnetic_atom": 0}, {"order": "spins opposed in none of the V1–V2 pairs at 2.80 Å, none of the V4–V4 pairs at 2.94 Å, all of the V3–V3 pairs at 3.02 Å, all of the V2–V3 pairs at 3.48 Å, none of the V3–V4 pairs at 3.48 Å and none of the V1–V4 pairs at 3.71 Å", "energy_meV_per_magnetic_atom": 8.2}, {"order": "spins opposed in all of the V1–V2 pairs at 2.80 Å, none of the V4–V4 pairs at 2.94 Å, none of the V3–V3 pairs at 3.02 Å, none of the V2–V3 pairs at 3.48 Å, none of the V3–V4 pairs at 3.48 Å and none of the V1–V4 pairs at 3.71 Å", "energy_meV_per_magnetic_atom": 8.4}]}, "measured": ["The measured magnetic order is antiferromagnetic (quoted by Hu et al., Chemical Reviews, 2023).", "A real order can be non-collinear, or repeat over a longer distance than any of the few arrangements that are calculated."], "ground_state": {"method": "r²SCAN+U", "program": "dft", "energy_above_hull_meV_per_atom": 0}, "notes_on_the_results": {"notes": ["By their coarse meshes of k-points, the list's energies can be several meV off.", "Learned potentials relaxed some other structures of this formula and put them higher, and DFT didn't calculate them, so one may still be lower.", "This is the lowest state found from 46 collinear starts. The list's distances and energies, per V, are from rougher runs with fewer k-points, on the structure relaxed from parallel spins. With the two compared states relaxed and with the full k-points, the best other state of short period lies 6.8 meV per V higher. An order that turns over less often, as with two layers up and two down, lies closer to parallel spins, at +5.7 meV per V with the full k-points, but isn't counted as the best other state. The list leaves out further states, from +12.2 up.", "The electrons with a U may settle in several states, and this is the lowest that a search found in this cell."]}}